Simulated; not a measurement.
{"formula": "Mg2Zr3Ag2", "space_group": "Cmmm", "property": "electric field gradients and quadrupole couplings", "method": {"name": "r²SCAN", "program": "dft", "known_error": "In our tests on 74 crystals, 83 quadrupole couplings of various elements lay typically 10% from the measured ones, and within 25% four times in five, though small ones can be far off."}, "notes": ["The gradients are for atoms at rest. Vzz is the tensor's principal value of largest size. A coupling is the size of eQVzz/h, for the isotope's tabulated quadrupole moment Q (Stone, IAEA, INDC(NDS)-0833, 2021). A site's number counts its element's sites in the structure's order."], "caution": "Some of these results are doubtful; see the notes after them.", "values": {"sites": {"Mg": {"Vzz_1e21_V_per_m2": -0.48, "asymmetry": 0.43, "Vzz_axis": "along a", "isotope": "25Mg", "quadrupole_coupling_size_MHz": 2.29, "highest_NQR_line_MHz": 0.664}, "Zr1": {"Vzz_1e21_V_per_m2": 3.99, "asymmetry": 0.62, "isotope": "91Zr", "quadrupole_coupling_size_MHz": 17.0, "highest_NQR_line_MHz": 4.78}, "Zr2": {"Vzz_1e21_V_per_m2": 1.83, "asymmetry": 0.57, "isotope": "91Zr", "quadrupole_coupling_size_MHz": 7.8, "highest_NQR_line_MHz": 2.22}, "Ag": {"Vzz_1e21_V_per_m2": 1.41, "asymmetry": 0.23}}}, "structure": {"cell": {"a": 3.284, "b": 28.202, "c": 3.238}, "sites": [["Mg", "4i", 0, 0.2027, 0], ["Zr", "2c", 0.5, 0, 0.5], ["Zr", "4i", 0, 0.0759, 0], ["Ag", "4j", 0, 0.3558, 0.5]], "relaxed_in": "r²SCAN", "starting_structure": "a calculated one from the Alexandria database"}, "ground_state": {"method": "r²SCAN", "program": "dft", "energy_above_hull_meV_per_atom": 74, "magnetic_order": "none"}, "notes_on_the_results": {"notes": ["At Zr1, Zr2 and Ag, a coarser mesh of k-points may change the gradient by up to a quarter, or by 0.04 × 10²¹ V/m² where it is small."]}, "run_times": {"this_property": ["r²SCAN single point with electric field gradients, 2 runs (7 atoms): 9 s (1,260 k-points) and 13 s (2,592 k-points) on 16 vCPUs (AMD EPYC)."]}}